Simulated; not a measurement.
{"formula": "Ti4Fe2Ga5", "space_group": "P2/m", "property": "magnetic ordering temperature, exchange couplings and magnons", "method": {"name": "r²SCAN linear response, with a classical Monte Carlo", "program": "The DFT code and UppASD 6.0.2"}, "notes": ["The spins are turned slightly, with all the electrons free to relax, and the energy is mapped on E = −Σ J e·e over pairs of unit vectors, so a positive J favours parallel spins.", "The Curie–Weiss temperature is much rougher than an ordering temperature, and can have the wrong sign where couplings compete.", "A coupling's neighbours are the number of such pairs that an atom of its first site has, on average.", "An element's sites are numbered as they come in the structure.", "The remaining notes are on the crystal's structure and ground state.", "r²SCAN puts the magnetic metals Cr, Fe and Co too low in energy beside many of their compounds, so one that has been made can seem unstable, most of all where that element is among its competing phases.", "r²SCAN can give a metal moments that are too large, or that the real one lacks, and can choose the wrong order."], "caution": "Some of these results are doubtful; see the notes after them.", "structure": {"cell": {"a": 6.688, "b": 3.001, "c": 8.304, "beta": 94.98}, "sites": [["Ti", "2m", 0.276, 0, 0.5609], ["Ti", "2m", 0.3208, 0, 0.1429], ["Fe", "2n", 0.4261, 0.5, 0.3614], ["Ga", "1b", 0, 0.5, 0], ["Ga", "2n", 0.0455, 0.5, 0.3244], ["Ga", "2n", 0.3343, 0.5, 0.855]], "relaxed_in": "r²SCAN", "starting_structure": "a calculated one from the Alexandria database"}, "values": {"curie_temperature_K": 241, "mean_field_temperature_K": 501, "curie_weiss_temperature_K": 501, "model_keeps_the_order": true, "magnon_bandwidth_meV": 377, "mean_spins_by_hirshfeld_partitioning_μB": {"Fe": 1.3}, "chief_couplings": [{"pair": "Fe–Fe", "distance_Å": 2.43, "neighbours": 1, "J_meV": 74.4}, {"pair": "Fe–Fe", "distance_Å": 3.0, "neighbours": 2, "J_meV": 17.7}, {"pair": "Fe–Fe", "distance_Å": 3.86, "neighbours": 2, "J_meV": -3.8}, {"pair": "Fe–Fe", "distance_Å": 6.0, "neighbours": 2, "J_meV": 6.0}, {"pair": "Fe–Fe", "distance_Å": 6.17, "neighbours": 1, "J_meV": 1.6}, {"pair": "Fe–Fe", "distance_Å": 6.33, "neighbours": 1, "J_meV": 2.7}]}, "ground_state": {"method": "r²SCAN", "program": "dft", "energy_above_hull_meV_per_atom": 84, "magnetic_order": "ferromagnetic"}, "notes_on_the_results": {"notes": ["In this calculation it is a metal. The moments on Ti1 (0.38 μB) and Ti2 (0.36 μB) count as induced, and not as spins. Induced moments are by Hirshfeld's partitioning. The spins of Fe are given the atoms' own moments, by Hirshfeld's partitioning, since the DFT code's figure for the moment that turns with each is much smaller, or of the other sign. The magnons depend on that choice, and are rough.", "All of one atom's couplings add up to: Fe +130 meV. The model fades them out between 12 and 24 Å, and each sum is of the faded ones, though the chief couplings are given whole.", "In the model this order is stable against every small turn, so no spiral, canting or other order lies lower.", "The magnons are from linear spin-wave theory without anisotropy, and the stiffness D of ħω = Dq² is 724 meV Å², the geometric mean of three principal values that run from 200 to 2200. That is an exchange stiffness A of 1.9 pJ/m. The stiffness is for the crystal's own net moment, which is 0.42 times the sum of the model's spins. With the two so far apart, neither stiffness is given as a value. The higher magnons would be broadened by the electrons' spin flips.", "The response is on a k-mesh of 576 points, with a smearing of 0.1 eV.", "A metal's distant couplings converge slowly. In our test on 142 metals of up to 16 atoms, by the force theorem, a k-mesh 1.5 times as fine, with the couplings faded out by 36 Å, changed the mean-field temperature by a median 1%. It changed those stiffnesses and magnon speeds that we would give as values by a median 3%, and one in ten by over 14%, and it reversed the order's stability against small turns in 9 of the metals."]}, "run_times": {"this_property": ["r²SCAN single point (11 atoms, 96 k-points, spin-polarised, light settings): 25 s on 4 vCPUs (Intel Xeon).", "r²SCAN single point with exchange couplings (11 atoms, 576 k-points, spin-polarised): 7.2 min on 16 vCPUs (Intel Xeon).", "UppASD, classical Heisenberg Monte Carlo temperature scan with the model's ground state and spin waves (2 spins and 696 couplings per cell, supercells of some thousands of spins): 8.7 min on 2 vCPUs (Intel Xeon).", "Together these used 2.2 vCPU-hours."]}}